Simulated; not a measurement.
{"formula": "RbOsCl6", "space_group": "R-3m", "property": "magnetic ordering temperature, exchange couplings and magnons", "method": {"name": "r²SCAN+rVV10 fit to collinear orders' energies, with a classical Monte Carlo", "program": "The DFT code and UppASD 6.0.2", "known_error": "On insulators in our tests, it came within a quarter of the measured ordering temperature for 8 of 17, and was mostly too high."}, "notes": ["The couplings are from the energies of collinear orders, with the relaxed crystal held. 14 runs were made, in cells of up to 32 atoms. The k-meshes have 12 to 27 points.", "The magnons are from linear spin-wave theory without anisotropy.", "The Curie–Weiss temperature is much rougher than an ordering temperature, and can have the wrong sign where couplings compete.", "A coupling's neighbours are the number of such pairs that an atom of its first site has, on average.", "With the same couplings, quantum spins S would have mean-field and Curie–Weiss temperatures (S + 1)/S times as large as these classical ones.", "The values leave out spin–orbit coupling.", "The remaining notes are on the crystal's structure and ground state.", "Without a U, the gap in r²SCAN+rVV10 of a compound with moments on an open d shell can be several times too narrow.", "With spin–orbit coupling a gap in r²SCAN+rVV10 is usually too narrow, so it needn't be nearer the real one than the gap without.", "The magnetic orders were compared without spin–orbit coupling, which is strong on Os, and can change which is lowest.", "r²SCAN+rVV10 can choose the wrong magnetic order, or give one to a crystal that really has none."], "caution": "The crystal's structure or ground state is in some doubt; see the notes after the results.", "structure": {"cell": {"a": 9.405, "c": 8.381}, "sites": [["Rb", "3a", 0, 0, 0], ["Os", "3b", 0, 0, 0.5], ["Cl", "18h", 0.1152, 0.8848, 0.6598]], "relaxed_in": "r²SCAN+rVV10", "starting_structure": "a calculated one, made by putting other elements into a structure from the Materials Project or the Crystallography Open Database and relaxing it with the learned potential PET-OMat"}, "values": {"neel_temperature_K": 85, "mean_field_temperature_K": 118, "curie_weiss_temperature_K": -123, "model_keeps_the_order": true, "magnon_bandwidth_meV": 21, "fastest_magnon_speed_km_per_s": 12, "slowest_magnon_speed_km_per_s": 9.2, "mean_spins_with_what_they_induce_μB": {"Os": 3.0}, "chief_couplings": [{"pair": "Os–Os", "distance_Å": 6.11, "neighbours": 6, "spins": "opposed", "J_meV": -5.12}, {"pair": "Os–Os", "distance_Å": 8.38, "neighbours": 2, "spins": "opposed", "J_meV": -0.19}, {"pair": "Os–Os", "distance_Å": 9.4, "neighbours": 6, "spins": "parallel", "J_meV": -0.12}]}, "ground_state": {"method": "r²SCAN+rVV10", "program": "dft", "energy_above_hull_meV_per_atom": 24, "magnetic_order": "antiferromagnetic"}, "notes_on_the_results": {"notes": ["They are fitted to E = −Σ J e·e over pairs of unit vectors, so a positive J favours parallel spins. There are 4 couplings, out to 9.4 Å, which take in those of longer bonds. Of the couplings, 1 is too small to tell from none, and taken as none. The fit misses the energies by 0.10 meV per spin, where those energies span 31 meV per spin.", "All of one atom's couplings add up to: Os +30.4 meV. In such a sum each counts as positive where it favours this order. In the model, parallel spins lie 31 meV per spin above this order, with the structure held.", "In the model this order is stable against every small turn, so no spiral, canting or other order lies lower.", "The remaining notes are on the crystal's structure and ground state.", "The crystal lies 24 meV per atom above another structure of this formula, one built by analogy with a form of CsOsCl₆, in space group C2/c."]}, "run_times": {"this_property": ["r²SCAN+rVV10 single point, 6 runs (16 atoms, spin-polarised): from 8 s (3×3×3 k-mesh) to 14 s (24 k-points) on 4 vCPUs, summing to 65 s.", "r²SCAN+rVV10 single point, 8 runs (32 atoms, spin-polarised): from 9 s to 19 s (both of those: 12 k-points) on 16 vCPUs (Intel Xeon), summing to 1.7 min.", "UppASD, classical Heisenberg Monte Carlo temperature scan with the model's ground state and spin waves (2 spins and 14 couplings per cell, supercells of some thousands of spins): 19 s on 16 vCPUs (AMD EPYC).", "Together these used 37 vCPU-minutes."]}}